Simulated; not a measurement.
{"formula": "Ag4Al3", "space_group": "P-1", "property": "optical response and colour of a metal", "method": {"name": "r²SCAN", "program": "dft", "known_error": "In our tests on 21 metals, its reflectance near 633 nm missed the measured one by 4 percentage points in the median, but by 19 to 28 in copper, TiN and AuAl₂, and in an earlier test by 38 in VN."}, "notes": ["The spectrum is that of independent particles, without local fields or spin–orbit coupling. The free electrons' damping isn't calculated, but taken as 0.1 eV. The transitions between bands are smeared by 0.1 eV, and their lifetimes, which would smooth peaks and dips, are left out.", "A reflectance is a flat surface's at normal incidence, and the colour is that of its mirror reflection in daylight. They and ε are means over polarisations. The film is free-standing and has that mean ε, and the sunlight is AM1.5G. The sphere is far smaller than the wavelength, and a value for a range is a mean over photon energy.", "r²SCAN puts the filled d bands of Ag too high, so any transitions from them begin too low, in a true metal by some tenths of an eV.", "The lowest plasmon is taken as the first energy at which ε₁ rises through zero with an ε₂ under 2, or under 5 if that zero is sharp. The strongest peak of energy loss can lie far higher. Over 8 eV ε₁ often grazes zero, so the plasmon can be many eV wide, and another zero could have counted. Its energy hasn't been tested against measurement."], "values": {"unscreened_plasma_energy_of_free_electrons_eV": 6.7, "least_unscreened_plasma_energy_over_polarisations_eV": 6.1, "polarisation_of_plasmon_and_onset": "in the direction in which the crystal conducts best", "lowest_plasmon_eV": 11.25, "interband_onset_eV": null, "reflectance_percent": {"450 nm": 69, "550 nm": 73, "633 nm": 74, "650 nm": 74}, "permittivity_at_633_nm": {"ε1": -18, "ε2": 22}, "interband_ε2": {"0.5 eV": 61, "0.75 eV": 58, "1 eV": 46, "1.25 eV": 37, "1.5 eV": 32, "2 eV": 20, "3 eV": 10, "5 eV": 3.5}, "plasmonic_quality_−ε1/ε2_at_633_nm": 0.85, "colour_CIELAB": {"L*": 88, "a*": 0, "b*": 3, "C*": 3}, "sunlight_absorbed_by_an_opaque_piece_percent": 25, "daylight_through_a_10_nm_film_percent": 20, "width_of_hyperbolic_range_eV": 0.0, "absorption_of_a_small_sphere_in_water_um2_per_um3": {"400 to 700 nm": 13, "700 to 1350 nm": 3.0}, "mean_interband_ε2_from_800_to_2500_nm": 46}, "structure": {"cell": {"a": 4.836, "b": 4.976, "c": 5.028, "alpha": 102.09, "beta": 99.15, "gamma": 98.98}, "sites": [["Ag", "2i", 0.2792, 0.5574, 0.1505], ["Ag", "2i", 0.4134, 0.8599, 0.7139], ["Al", "1a", 0, 0, 0], ["Al", "2i", 0.1491, 0.2829, 0.5763]], "relaxed_in": "r²SCAN", "starting_structure": "a calculated one from the Alexandria database"}, "ground_state": {"method": "r²SCAN", "program": "dft", "energy_above_hull_meV_per_atom": 29, "magnetic_order": "none"}, "notes_on_the_results": {"notes": ["The free electrons' plasma energy is 6.70 eV (7.3 at 31° from b, 6.6 at 34° from c and 6.1 at 43° from a). The plasmon is given for light polarised in the direction in which the crystal conducts best. With the transitions between bands, the lowest plasmon lies at 11.25 eV, where that polarisation's ε₁ rises through zero and ε₂, with the free electrons' part, is 1.7.", "For light polarised in the direction in which the crystal conducts best, the ε₂ of the transitions between bands is already over 1 at 0.3 eV, the lowest energy that is looked at, so no onset is given. A clear window, in which it stays under 1 just above the plasmon, is looked for only where the plasmon lies under 5 eV.", "At 633 nm, by axis, ε is −26 + 16i at 29° from b, −19 + 22i at 45° from c and −9.7 + 26i at 34° from a. Depending on the polarisation, the reflectance runs from 67 to 83%, a contrast of 16 points.", "The absorption of a small sphere of it in water has no strong, clear peak between 0.5 and 5 eV, but rises to 152 μm² per μm³ by 5 eV. The sphere's plasmon needs ε₁ near −3.5 and a small ε₂.", "The remaining notes are on the crystal's structure and ground state.", "Another structure of this formula, one from Alexandria in space group Immm, lies 17 meV per atom below the crystal."]}, "run_times": {"this_property": ["r²SCAN single point with independent-particle optics (7 atoms, 630 k-points, 79 bands, k·p interpolation between the k-points): 31 s on 16 vCPUs (AMD EPYC)."]}}